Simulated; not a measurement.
{"formula": "Eu3AuO6", "space_group": "P-1", "property": "band gap", "method": {"name": "HSE06, without phonons or spin–orbit coupling", "program": "dft", "known_error": "We have no test on trivalent europium, whose empty 4f level may set the gap, and in our tests on three chalcogenides of divalent europium, whose gaps start from 4f levels, HSE06 was 1 to 1.5 eV narrower than the measured gap."}, "notes": ["The least direct gap is taken within one spin.", "Spin–orbit coupling, which is left out, splits a partly filled f shell, and may change this gap markedly.", "Coordinates of k are in the reciprocal axes of the conventional cell.", "The remaining notes are on the crystal's structure and ground state.", "r²SCAN puts Eu's filled 4f levels too high, which narrows the gap of a compound of divalent Eu or closes it, and its volume can be 5% too small. It also binds trivalent Eu too weakly, by about 0.6 eV for each Eu atom beyond its usual error, in our test against measurement.", "r²SCAN can choose the wrong magnetic order, or give one to a crystal that really has none."], "caution": "The crystal's structure or ground state is in some doubt; see the notes after the results.", "values": {"band_gap_eV": 3.01, "gap_type": "indirect", "valence_top_at": "zone-boundary point k = (0, 0.5, −0.5)", "conduction_bottom_at": "zone-boundary point k = (0.5, 0, −0.5)", "least_direct_gap_eV": 3.08, "least_direct_gap_at": "Γ", "band_gap_with_spin_orbit_eV": null}, "structure": {"cell": {"a": 3.732, "b": 5.598, "c": 7.016, "alpha": 91.1, "beta": 103.29, "gamma": 90.82}, "sites": [["Eu", "1a", 0, 0, 0], ["Eu", "2i", 0.3867, 0.4741, 0.7313], ["Au", "1b", 0, 0, 0.5], ["O", "2i", 0.1269, 0.7884, 0.2943], ["O", "2i", 0.16, 0.2976, 0.3833], ["O", "2i", 0.4859, 0.7456, 0.9801]], "relaxed_in": "r²SCAN", "starting_structure": "a measured one from the Crystallography Open Database"}, "ground_state": {"method": "r²SCAN", "program": "dft", "energy_above_hull_meV_per_atom": 0, "band_gap_eV": 0.12, "band_gap_with_spin_orbit_eV": 0.11, "magnetic_order": "ferromagnetic"}, "notes_on_the_results": {"notes": ["Both edges belong to the majority spin.", "HSE06 with spin–orbit coupling isn't set up here for magnets. The change that the coupling makes in r²SCAN would leave a gap of 3.00 eV, but what it does to this partly filled shell there needn't hold in HSE06.", "The remaining notes are on the crystal's structure and ground state.", "Its Eu has a moment of about 6 μB, which marks it as trivalent, or nearly so. The real trivalent ion has no moment in its ground state, since its orbital moment, which is left out here, cancels its spin. r²SCAN also puts its one empty majority-spin 4f level at or just above the Fermi level, which closes any real gap or makes it far too narrow."]}, "run_times": {"this_property": ["HSE06 single point with band energies (10 atoms, 54 k-points, bands at 10 k-points, spin-polarised): 41 s on 16 vCPUs (AMD EPYC)."]}}